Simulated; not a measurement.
{"formula": "C12H13N3O", "space_group": "P-1", "property": "spin–orbit splittings at the band edges", "method": {"name": "r²SCAN with spin–orbit coupling", "program": "dft", "known_error": "In our tests on 11 semiconductors with no atom heavier than tellurium, r²SCAN's split-off energies were typically 5% under the measured ones (in Carrier and Wei, arXiv:cond-mat/0403409), while its gaps are usually too narrow, and its spin splittings have had only one test against measurement (Sakano et al., arXiv:1205.3005)."}, "notes": ["The bands, and so the gap, were made self-consistent with spin–orbit coupling, with no atom moved.", "The crystal has an inversion, which with time reversal keeps every level twofold, so no band's spins are split.", "Coordinates of k are in the reciprocal axes of the conventional cell.", "The remaining notes are on the crystal's structure and ground state.", "In a crystal of molecules, the gap in r²SCAN+rVV10 was typically 35 to 45% narrower than by G₀W₀ in our tests."], "values": {"r²SCAN_gap_without_the_coupling_eV": 3.13, "r²SCAN_gap_with_the_coupling_eV": 3.14, "valence_top_at": "zone-boundary point k = (0.5, 0.5, −0.5)", "conduction_bottom_at": "near k = (0.44, −0.1, 0.04)", "valence_spin_splitting_meV": 0, "valence_spin_splitting_coefficient_α_eV_Å": 0, "conduction_spin_splitting_meV": 0, "conduction_spin_splitting_coefficient_α_eV_Å": 0}, "structure": {"cell": {"a": 6.671, "b": 9.287, "c": 9.562, "alpha": 113.83, "beta": 105.97, "gamma": 90.15}, "sites": [["C", "2i", 0.054, 0.3275, 0.0806], ["C", "2i", 0.058, 0.0287, 0.3194], ["C", "2i", 0.0442, 0.7179, 0.535], ["C", "2i", 0.0617, 0.7686, 0.0938], ["C", "2i", 0.0812, 0.857, 0.6744], ["C", "2i", 0.1315, 0.302, 0.5938], ["C", "2i", 0.199, 0.0436, 0.9133], ["C", "2i", 0.2308, 0.0457, 0.4466], ["C", "2i", 0.2668, 0.1865, 0.5854], ["C", "2i", 0.2865, 0.3066, 0.1286], ["C", "2i", 0.3787, 0.3808, 0.3097], ["C", "2i", 0.4086, 0.3812, 0.0558], ["H", "2i", 0.0381, 0.4523, 0.1091], ["H", "2i", 0.0279, 0.7097, 0.8521], ["H", "2i", 0.1645, 0.4108, 0.7028], ["H", "2i", 0.1462, 0.6262, 0.5268], ["H", "2i", 0.2943, 0.3296, 0.3651], ["H", "2i", 0.3313, 0.9535, 0.4384], ["H", "2i", 0.343, 0.331, 0.9254], ["H", "2i", 0.3724, 0.5086, 0.3561], ["H", "2i", 0.4036, 0.2058, 0.6867], ["H", "2i", 0.4019, 0.5086, 0.103], ["H", "2i", 0.4509, 0.1093, 0.1092], ["H", "2i", 0.4277, 0.6413, 0.9162], ["H", "2i", 0.4568, 0.638, 0.6573], ["O", "2i", 0.2167, 0.7334, 0.1691], ["N", "2i", 0.0199, 0.0923, 0.8359], ["N", "2i", 0.2411, 0.9059, 0.8201], ["N", "2i", 0.3021, 0.1345, 0.0681]], "relaxed_in": "r²SCAN+rVV10", "starting_structure": "a measured one from the Crystallography Open Database"}, "ground_state": {"method": "r²SCAN+rVV10", "program": "dft", "energy_above_hull_meV_per_atom": 144, "magnetic_order": "none"}, "notes_on_the_results": {"notes": ["Without the coupling, neither edge is a threefold level that lies clear of the other bands, so no split-off energy is given.", "The remaining notes are on the crystal's structure and ground state.", "Its volume ends 7% smaller than in the measured structure from which it began. The calculation leaves out thermal and zero-point expansion."]}, "run_times": {"this_property": ["r²SCAN single point, 2 runs (58 atoms): 5 s (24 k-points) and 15 s (80 k-points) on 16 vCPUs (AMD EPYC).", "r²SCAN single point with band energies, 2 runs (58 atoms, 24 k-points): 13 s (bands at 83 k-points) and 19 s (bands at 85 k-points) on 16 vCPUs (AMD EPYC).", "r²SCAN+SOC single point with band energies (58 atoms, 24 k-points, with a search for the band edges over many further k-points): 29 s on 16 vCPUs (AMD EPYC).", "Together these used 22 vCPU-minutes."]}}